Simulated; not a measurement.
{"formula": "Ti3SnO7", "space_group": "P2_1/m", "property": "electric field gradients and quadrupole couplings", "method": {"name": "r²SCAN", "program": "dft", "known_error": "In our tests on 74 crystals, 83 quadrupole couplings of various elements lay typically 10% from the measured ones, and within 25% four times in five, though small ones can be far off."}, "notes": ["The gradients are for atoms at rest. Vzz is the tensor's principal value of largest size. A coupling is the size of eQVzz/h, for the isotope's tabulated quadrupole moment Q (Stone, IAEA, INDC(NDS)-0833, 2021). A site's number counts its element's sites in the structure's order.", "Spin–orbit coupling is left out, which can move the gradients at and beside Sn. In our tests it moved some heavy elements' by next to nothing, and Bi's in Bi₂Se₃ by over half.", "The remaining notes are on the crystal's structure and ground state.", "The gap in r²SCAN is typically 20 to 30% too narrow, by our tests."], "values": {"sites": {"Ti1": {"Vzz_1e21_V_per_m2": 2.38, "asymmetry": 0.07, "Vzz_axis": "towards a neighbouring O", "isotope": "49Ti", "quadrupole_coupling_size_MHz": 14.2, "highest_NQR_line_MHz": 3.05}, "Ti2": {"Vzz_1e21_V_per_m2": -1.68, "asymmetry": 0.39, "Vzz_axis": "at 37° to its shortest bond (to O)", "isotope": "49Ti", "quadrupole_coupling_size_MHz": 10.1, "highest_NQR_line_MHz": 2.12}, "Ti3": {"Vzz_1e21_V_per_m2": 2.14, "asymmetry": 0.09, "Vzz_axis": "at 66° to its shortest bond (to O)", "isotope": "49Ti", "quadrupole_coupling_size_MHz": 12.8, "highest_NQR_line_MHz": 2.74}, "Sn": {"Vzz_1e21_V_per_m2": -21.7, "asymmetry": 0.31}, "O1": {"Vzz_1e21_V_per_m2": 1.42, "asymmetry": 0.72, "isotope": "17O", "quadrupole_coupling_size_MHz": 0.881, "highest_NQR_line_MHz": 0.244}, "O2": {"Vzz_1e21_V_per_m2": -2.93, "asymmetry": 0.7, "isotope": "17O", "quadrupole_coupling_size_MHz": 1.81, "highest_NQR_line_MHz": 0.504}, "O3": {"Vzz_1e21_V_per_m2": 2.74, "asymmetry": 0.1, "isotope": "17O", "quadrupole_coupling_size_MHz": 1.69, "highest_NQR_line_MHz": 0.507}, "O4": {"Vzz_1e21_V_per_m2": 0.96, "asymmetry": 0.26, "isotope": "17O", "quadrupole_coupling_size_MHz": 0.595, "highest_NQR_line_MHz": 0.176}, "O5": {"Vzz_1e21_V_per_m2": -1.9, "asymmetry": 0.01, "isotope": "17O", "quadrupole_coupling_size_MHz": 1.18, "highest_NQR_line_MHz": 0.353}, "O6": {"Vzz_1e21_V_per_m2": 2.05, "asymmetry": 0.11, "isotope": "17O", "quadrupole_coupling_size_MHz": 1.27, "highest_NQR_line_MHz": 0.38}, "O7": {"Vzz_1e21_V_per_m2": -2.45, "asymmetry": 0.57, "isotope": "17O", "quadrupole_coupling_size_MHz": 1.52, "highest_NQR_line_MHz": 0.431}}}, "structure": {"cell": {"a": 6.561, "b": 3.779, "c": 10.748, "beta": 97.93}, "sites": [["Ti", "2e", 0.0489, 0.25, 0.3952], ["Ti", "2e", 0.1942, 0.25, 0.0649], ["Ti", "2e", 0.7498, 0.25, 0.156], ["Sn", "2e", 0.4994, 0.25, 0.6387], ["O", "2e", 0.0686, 0.25, 0.2169], ["O", "2e", 0.2397, 0.25, 0.8817], ["O", "2e", 0.3419, 0.25, 0.4505], ["O", "2e", 0.458, 0.25, 0.1235], ["O", "2e", 0.7481, 0.25, 0.3272], ["O", "2e", 0.8567, 0.25, 0.9806], ["O", "2e", 0.9689, 0.25, 0.5728]], "relaxed_in": "r²SCAN", "starting_structure": "a guess, made by putting other elements into another crystal's structure, and relaxing or resizing it with learned potentials"}, "ground_state": {"method": "r²SCAN", "program": "dft", "energy_above_hull_meV_per_atom": 36, "magnetic_order": "none"}, "run_times": {"this_property": ["r²SCAN single point with electric field gradients (22 atoms, 150 k-points): 8 s on 16 vCPUs (AMD EPYC)."]}}